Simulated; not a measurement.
{"material": "amorphous SiO₂/largely crystalline HfO₂ with an oxide layer of 50% Nb and 50% Zr", "family": "dipole layers between amorphous silica and largely crystalline hafnia", "design": {"dopant": "Nb", "codopant": "Zr", "share": 50}, "added_cations_1e14_per_cm2": {"Nb": 3.63, "Zr": 3.63}, "method": "Learned potentials made this structure. NEP89 quenched the two films, and PET-MAD relaxed them, and then, with every mass set to 25 u, melted the middle of the stack at 5000 K, held it at 3200 K for 4.5 ps, cooled it to 1400 K in 9 ps and then to 100 K, and relaxed it. r²SCAN at 500 eV (PAW, Γ point, dipole correction) then relaxed it for up to 12 steps, towards 0.12 eV/Å. Atoms tagged 0 stayed where the potentials put them, and those tagged 2 moved as one body. The undoped stacks' and crystalline oxides' values were calculated beforehand in the DFT code, with the same PAW files. A threshold shift is the vacuum step of a blank, which is the same stack with a layer of HfO₂, less this stack's.", "check_against_measurements": "This method missed its check: for six elements, differences between mean shifts were 0.32 V off, where 0.25 was allowed and predicting no change gives 0.44. That supports a large change's direction, and not its size. The other quantities are unchecked. No measured shift was compared for Nb. No measured shift was compared for Zr.", "limits": "There is no silicon channel, gate metal or fixed charge, and the layer was put at the interface by hand. The potentials have no explicit long-range electrostatics. PET-MAD's energies favour large dipoles more than r²SCAN's do, so it probably exaggerates differences between layers. The slab's free faces can set its gap. The melt's height is fixed by an assumed volume for each oxide, which the added thickness mostly repeats.", "note": "This is one small glass. Its step scatters from glass to glass by 0.6 to 1.2 V, depending on the layer, so only the mean of many is a prediction. A state's shares are as the DFT code divides it among the atoms, and another division would give other shares.", "zero_of_the_shifts": "The blank only adds HfO₂ to HfO₂, which should shift nothing, yet its vacuum step lies 0.26 ± 0.05 V from that of the stack with no layer, for an unknown cause. So the zero of these shifts is unsure by about that much, and those from the blank were mostly more negative than the measured ones. This layer's mean shift is negative from the blank and positive from the stack with no layer, so the calculation doesn't show which way it moves a threshold.", "threshold_shift_of_all_cells_V": {"mean": -0.132, "standard_error": 0.067, "cells": 126, "mean_from_the_stack_with_no_layer": 0.133}, "r2SCAN": {"vacuum_step_hafnia_less_silica_eV": -2.161, "slab_gap_eV": 3.813, "highest_filled_state_shares": {"Si": 0.0, "O": 0.95, "Hf": 0.02, "Zr": 0.01, "Nb": 0.01}, "lowest_empty_state_shares": {"Si": 0.01, "O": 0.33, "Hf": 0.04, "Zr": 0.05, "Nb": 0.57}, "threshold_shift_V": 0.382, "largest_force_left_eV_per_angstrom": 0.085, "dopants": {"Nb": {"effective_coordination_number": 4.35, "oxygen_bond_angstrom": 1.9, "share_of_its_oxygens_on_Si": 0.21, "share_of_its_oxygens_on_Hf": 0.47}, "Zr": {"effective_coordination_number": 5.86, "oxygen_bond_angstrom": 2.127, "share_of_its_oxygens_on_Si": 0.17, "share_of_its_oxygens_on_Hf": 0.67}}, "Si_O_Si_bridges": 44, "oxygens_on_one_Si": 8, "O_O_bonds": 0}, "structure_from_the_learned_potentials": {"cell_angstrom": [10.5, 10.5, 30.0], "elements": "Si O O Si O O O O O O O O O O Si O O O O Si O Si O Si O O O Si O O Si O Si Si O O O O O Si O O Si Si Si Si Si O O O O O O Si Si O O O Si Si Si Si O O O O O O Si Si O O O O O Hf O O Hf Hf O O O Hf Hf O Hf O Hf O O Hf O O O O O O O O O O Hf Hf O Hf O Hf Hf Hf O O Hf O O O O O O O O Hf O O O O O O Hf O O Hf O Hf Hf O Hf O Hf Hf Hf O O O Zr O O Nb Nb Nb O O O O Nb O O O O O Zr O Zr O O O O O Zr O", "tags": "01100000110010110111111101010010011001101110101111100110110000110000011012222112121222122211122222122121112111112111221112112121122211112221212211111111111111111111111111", "positions_angstrom": [[5.218, 5.362, 8.219], [1.55, 6.586, 12.041], [8.837, 3.564, 9.62], [4.324, 3.213, 6.33], [1.137, 1.319, 6.146], [6.629, 0.207, 6.348], [0.399, 10.289, 8.3], [4.559, 6.758, 7.66], [3.178, 3.62, 10.313], [0.442, 0.531, 12.474], [2.836, 3.386, 5.688], [2.194, 7.564, 6.876], [0.885, 8.612, 10.404], [7.838, 1.337, 8.465], [1.758, 3.317, 9.586], [9.383, 6.164, 10.151], [4.456, 1.588, 6.459], [8.904, 8.791, 9.821], [5.024, 7.008, 12.158], [9.008, 2.735, 13.858], [5.433, 5.751, 9.788], [4.537, 9.672, 9.628], [3.921, 10.432, 10.894], [6.322, 2.329, 12.195], [0.028, 6.51, 5.727], [9.444, 1.381, 14.734], [10.154, 7.907, 7.881], [0.727, 7.964, 11.93], [5.563, 3.87, 5.454], [4.366, 4.037, 7.752], [10.462, 1.741, 11.539], [4.326, 9.26, 6.507], [7.028, 4.199, 6.156], [9.745, 4.87, 9.314], [9.618, 7.798, 12.135], [3.38, 8.829, 8.872], [7.637, 2.713, 6.364], [5.59, 8.509, 10.032], [5.572, 0.96, 12.626], [1.472, 2.885, 6.424], [3.28, 7.085, 13.995], [7.293, 7.057, 11.193], [5.76, 7.058, 10.734], [0.607, 7.782, 6.558], [2.316, 5.939, 13.335], [0.201, 0.11, 6.679], [8.756, 7.486, 10.8], [5.253, 3.545, 12.126], [9.183, 1.202, 10.707], [6.744, 3.656, 16.492], [9.023, 9.423, 14.875], [1.792, 2.91, 8.016], [9.182, 0.542, 6.367], [3.652, 3.463, 11.88], [8.168, 2.099, 9.83], [9.522, 5.233, 7.777], [6.806, 2.226, 10.654], [1.07, 2.147, 10.459], [10.381, 8.952, 9.113], [7.81, 1.194, 6.864], [5.103, 0.162, 6.9], [3.623, 8.076, 7.446], [0.801, 4.612, 9.649], [7.521, 2.558, 13.23], [5.194, 0.178, 8.508], [0.514, 9.245, 5.843], [6.644, 5.122, 7.451], [0.252, 3.848, 5.951], [9.777, 5.136, 6.19], [4.002, 0.582, 12.395], [10.019, 2.911, 12.578], [8.309, 4.967, 5.468], [0.448, 3.771, 17.08], [5.379, 8.56, 22.721], [5.38, 5.841, 22.537], [1.882, 7.095, 24.119], [1.881, 5.842, 22.537], [2.536, 7.351, 16.719], [7.332, 8.538, 19.107], [5.377, 1.84, 24.11], [10.389, 2.086, 20.354], [3.627, 0.547, 24.475], [9.275, 7.572, 19.603], [7.128, 9.678, 23.007], [0.129, 4.433, 23.025], [1.876, 3.315, 22.728], [6.624, 2.335, 17.978], [7.126, 2.987, 24.545], [8.876, 1.84, 24.113], [8.879, 3.318, 22.732], [9.099, 4.503, 18.869], [0.536, 3.653, 19.056], [1.492, 10.486, 18.628], [7.128, 8.242, 24.541], [1.872, 0.591, 22.524], [8.883, 5.846, 22.543], [8.876, 0.593, 22.524], [1.881, 8.562, 22.721], [1.8, 7.828, 19.363], [0.126, 2.986, 24.546], [5.377, 0.589, 22.523], [7.412, 7.343, 14.297], [3.629, 4.43, 23.017], [1.633, 0.851, 20.457], [0.225, 4.947, 20.837], [3.683, 8.035, 18.296], [3.63, 8.243, 24.54], [2.187, 6.092, 20.46], [8.777, 0.888, 20.445], [8.874, 4.382, 16.731], [7.211, 9.814, 20.865], [4.777, 1.407, 18.66], [5.38, 7.094, 24.12], [3.538, 9.747, 17.086], [5.39, 9.215, 19.119], [10.104, 6.119, 16.481], [7.126, 0.545, 24.48], [3.632, 5.798, 24.492], [7.009, 1.727, 19.98], [3.978, 7.005, 20.138], [5.613, 4.159, 18.664], [3.63, 9.678, 23.003], [7.16, 4.553, 20.97], [3.58, 4.627, 20.927], [7.13, 5.799, 24.497], [3.487, 10.391, 20.801], [8.88, 8.564, 22.729], [0.08, 9.981, 20.832], [8.728, 5.738, 20.38], [5.379, 3.314, 22.726], [0.137, 5.799, 24.5], [1.876, 1.84, 24.112], [7.565, 5.99, 16.81], [5.392, 0.326, 20.312], [0.165, 8.892, 18.86], [2.2, 2.322, 19.177], [0.131, 9.68, 23.005], [0.124, 0.545, 24.48], [8.882, 7.097, 24.125], [1.638, 5.457, 16.516], [7.128, 4.432, 23.022], [1.363, 10.268, 15.418], [3.627, 2.988, 24.541], [0.134, 8.243, 24.539], [8.672, 7.508, 15.979], [3.177, 1.99, 12.386], [9.049, 3.992, 14.815], [5.413, 5.122, 16.806], [3.091, 1.033, 17.716], [0.08, 10.22, 14.164], [5.457, 5.551, 14.916], [8.823, 10.197, 18.826], [6.695, 0.728, 16.785], [3.053, 4.644, 12.755], [5.604, 7.156, 14.02], [1.416, 5.452, 14.569], [10.087, 8.811, 17.03], [3.63, 4.722, 16.644], [6.931, 6.827, 20.019], [5.135, 6.708, 17.853], [5.386, 5.434, 20.214], [1.104, 8.71, 13.36], [3.0, 8.858, 15.016], [3.483, 10.104, 13.533], [2.99, 1.97, 16.304], [8.663, 2.145, 17.612], [1.807, 5.199, 18.739], [7.532, 8.735, 17.137], [8.525, 0.204, 16.67], [5.019, 8.512, 15.125]]}, "structure_after_r2SCAN": {"cell_angstrom": [10.5, 10.5, 30.0], "elements": "Si O O Si O O O O O O O O O O Si O O O O Si O Si O Si O O O Si O O Si O Si Si O O O O O Si O O Si Si Si Si Si O O O O O O Si Si O O O Si Si Si Si O O O O O O Si Si O O O O O Hf O O Hf Hf O O O Hf Hf O Hf O Hf O O Hf O O O O O O O O O O Hf Hf O Hf O Hf Hf Hf O O Hf O O O O O O O O Hf O O O O O O Hf O O Hf O Hf Hf O Hf O Hf Hf Hf O O O Zr O O Nb Nb Nb O O O O Nb O O O O O Zr O Zr O O O O O Zr O", "tags": "01100000110010110111111101010010011001101110101111100110110000110000011012222112121222122211122222122121112111112111221112112121122211112221212211111111111111111111111111", "positions_angstrom": [[5.218, 5.362, 8.219], [1.433, 6.582, 11.964], [8.779, 3.59, 9.634], [4.324, 3.213, 6.33], [1.137, 1.319, 6.146], [6.629, 0.207, 6.348], [0.399, 10.289, 8.3], [4.559, 6.758, 7.66], [3.155, 3.638, 10.284], [0.371, 0.544, 12.467], [2.836, 3.386, 5.688], [2.194, 7.564, 6.876], [0.861, 8.655, 10.419], [7.838, 1.337, 8.465], [1.732, 3.321, 9.576], [9.347, 6.176, 10.153], [4.456, 1.588, 6.459], [8.886, 8.797, 9.796], [4.876, 7.084, 12.045], [8.955, 2.795, 13.777], [5.431, 5.74, 9.784], [4.546, 9.67, 9.609], [3.925, 10.424, 10.874], [6.265, 2.333, 12.141], [0.028, 6.51, 5.727], [9.35, 1.458, 14.692], [10.154, 7.907, 7.881], [0.651, 7.98, 11.916], [5.563, 3.87, 5.454], [4.366, 4.037, 7.752], [10.433, 1.766, 11.517], [4.326, 9.26, 6.507], [7.028, 4.199, 6.156], [9.709, 4.878, 9.318], [9.544, 7.842, 12.119], [3.38, 8.829, 8.872], [7.637, 2.713, 6.364], [5.623, 8.517, 9.964], [5.52, 0.98, 12.628], [1.472, 2.885, 6.424], [3.116, 7.082, 13.908], [7.244, 7.059, 11.197], [5.731, 7.076, 10.688], [0.607, 7.782, 6.558], [2.18, 5.917, 13.252], [0.201, 0.11, 6.679], [8.698, 7.5, 10.777], [5.21, 3.562, 12.098], [9.14, 1.235, 10.711], [6.472, 3.77, 16.345], [8.73, 9.537, 14.71], [1.792, 2.91, 8.016], [9.182, 0.542, 6.367], [3.613, 3.476, 11.848], [8.124, 2.118, 9.821], [9.522, 5.233, 7.777], [6.732, 2.212, 10.602], [1.054, 2.137, 10.443], [10.381, 8.952, 9.113], [7.81, 1.194, 6.864], [5.103, 0.162, 6.9], [3.623, 8.076, 7.446], [0.76, 4.601, 9.664], [7.5, 2.55, 13.125], [5.194, 0.178, 8.508], [0.514, 9.245, 5.843], [6.644, 5.122, 7.451], [0.252, 3.848, 5.951], [9.777, 5.136, 6.19], [3.959, 0.598, 12.356], [10.025, 2.958, 12.55], [8.309, 4.967, 5.468], [0.106, 3.88, 16.943], [4.974, 8.758, 22.543], [4.975, 6.039, 22.359], [1.478, 7.294, 23.94], [1.476, 6.04, 22.359], [2.229, 7.438, 16.58], [6.975, 8.682, 18.944], [4.972, 2.038, 23.932], [10.015, 2.236, 20.198], [3.222, 0.745, 24.297], [8.911, 7.697, 19.432], [6.723, 9.876, 22.829], [-0.276, 4.631, 22.846], [1.472, 3.513, 22.55], [6.278, 2.416, 17.784], [6.721, 3.185, 24.366], [8.471, 2.038, 23.935], [8.474, 3.516, 22.554], [8.748, 4.645, 18.699], [0.175, 3.79, 18.908], [1.11, 10.619, 18.453], [6.723, 8.44, 24.363], [1.468, 0.79, 22.346], [8.478, 6.044, 22.365], [8.471, 0.791, 22.346], [1.476, 8.76, 22.542], [1.428, 7.965, 19.196], [-0.278, 3.185, 24.368], [4.972, 0.787, 22.345], [7.182, 7.418, 14.14], [3.224, 4.628, 22.839], [1.251, 0.999, 20.268], [-0.156, 5.099, 20.676], [3.344, 8.146, 18.163], [3.226, 8.442, 24.361], [1.8, 6.244, 20.293], [8.398, 1.043, 20.251], [8.536, 4.51, 16.576], [6.837, 9.976, 20.693], [4.405, 1.512, 18.466], [4.975, 7.292, 23.942], [3.233, 9.848, 16.96], [5.032, 9.338, 18.966], [9.811, 6.249, 16.299], [6.721, 0.744, 24.302], [3.227, 5.997, 24.314], [6.621, 1.855, 19.797], [3.59, 7.171, 20.014], [5.272, 4.253, 18.482], [3.225, 9.876, 22.825], [6.755, 4.714, 20.79], [3.201, 4.792, 20.748], [6.725, 5.997, 24.319], [3.098, 10.536, 20.629], [8.475, 8.763, 22.551], [-0.313, 10.142, 20.664], [8.341, 5.878, 20.201], [4.974, 3.512, 22.547], [-0.268, 5.997, 24.322], [1.471, 2.038, 23.933], [7.241, 6.132, 16.666], [5.003, 0.464, 20.124], [-0.205, 9.026, 18.712], [1.836, 2.449, 18.996], [-0.274, 9.878, 22.827], [-0.281, 0.743, 24.302], [8.477, 7.295, 23.947], [1.317, 5.54, 16.369], [6.724, 4.63, 22.844], [1.161, 10.314, 15.36], [3.222, 3.186, 24.363], [-0.271, 8.441, 24.361], [8.372, 7.628, 15.825], [3.135, 2.003, 12.343], [8.869, 4.074, 14.699], [5.118, 5.236, 16.66], [2.712, 1.137, 17.518], [-0.115, 10.242, 14.11], [5.267, 5.565, 14.768], [8.466, 10.314, 18.666], [6.376, 0.829, 16.587], [2.98, 4.645, 12.719], [5.37, 7.198, 13.919], [1.203, 5.438, 14.428], [9.759, 8.971, 16.875], [3.341, 4.845, 16.472], [6.57, 6.975, 19.854], [4.785, 6.765, 17.805], [5.004, 5.599, 19.982], [1.0, 8.712, 13.365], [2.782, 8.887, 14.906], [3.388, 10.118, 13.468], [2.629, 2.081, 16.114], [8.324, 2.231, 17.508], [1.453, 5.328, 18.58], [7.215, 8.852, 16.987], [8.217, 0.308, 16.501], [4.782, 8.474, 15.125]]}, "run_times": ["melt and quench of 2 cells with the learned potential PET-MAD, 64 runs (170 atoms): 2,002 to 7,638 s each on 4 vCPUs (AMD EPYC, Intel Xeon).", "r²SCAN relaxation, 128 runs (170 atoms): 120 to 1,322 s each on 16 vCPUs (AMD EPYC, Intel Xeon).", "HSE06 single point, 4 runs (170 atoms): 693 to 792 s each on 16 vCPUs (AMD EPYC)."]}